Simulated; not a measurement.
{"formula": "LaPdBi", "space_group": "F-43m", "property": "relaxed structure and ground state", "method": {"name": "optB86b-vdW", "program": "VASP 6.6.1", "in_general": "The crystal is relaxed with density functional theory in VASP, a plane-wave PAW code, using optB86b-vdW, a nonlocal van der Waals functional, with spin. DFT starts from a learned potential's guess (PET-MAD or PET-OMat) where that lies near the starting structure, and from the starting structure too where the guess goes far. A few collinear magnetic orders are tried wherever a moment survives, and the relaxation keeps the starting symmetry unless such an order lowers it. All this is at 0 K, for perfectly ordered crystals, without zero-point energy, spin–orbit coupling or a Hubbard U. VASP gives the energies, forces and stresses, and our own optimiser moves the atoms and the cell, with the stress corrected for the finite cutoff.", "caveats": ["Spin–orbit coupling, which is left out, may narrow or close this gap. In our tests on 266 insulators with bismuth, pooled over methods from PBE and r²SCAN to hybrids and G₀W₀, it took 0.45 eV off the gap in the median, and up to 1.7."]}, "values": {"volume_Å3_per_atom": 27.31, "density_g_per_cm3": 9.21, "formation_energy_eV_per_atom": -0.979, "band_gap_eV": 0.28, "least_direct_gap_eV": 0.34, "magnetic_order": "none"}, "structure": {"cell": {"a": 6.894}, "sites": [["La", "4a", 0, 0, 0], ["Pd", "4c", 0.25, 0.25, 0.25], ["Bi", "4b", 0.5, 0.5, 0.5]], "relaxed_in": "optB86b-vdW", "starting_structure": "a calculated one from the Materials Project", "before_relaxation": {"space_group": "F-43m", "cell": {"a": 6.925}, "sites": [["La", "4a", 0, 0, 0], ["Pd", "4c", 0.25, 0.25, 0.25], ["Bi", "4b", 0.5, 0.5, 0.5]]}}, "notes_on_the_results": {"notes": ["Relaxed LaPdBi: space group F-43m, 3 atoms in the primitive cell, 27.31 Å³ per atom, 9.21 g/cm³", "Neighbours: La has 4 Pd at 2.99 Å and 6 Bi at 3.45 Å. Pd has 4 La at 2.99 Å and 4 Bi at 2.99 Å. Bi has 4 Pd at 2.99 Å and 6 La at 3.45 Å.", "Formation energy: −0.979 eV per atom, from double hcp La (space group P6_3/mmc), fcc Pd (space group Fm-3m, ferromagnetic in optB86b-vdW, unlike the real metal) and rhombohedral Bi (space group R-3m).", "Magnetism: no moments survive from a start with parallel spins.", "Band gap (optB86b-vdW): 0.28 eV, indirect, from Γ to a point near k = (0.73, 0, 0). The least direct gap is 0.34 eV, at Γ. Spin–orbit coupling, which is left out, may narrow or close this gap. In our tests on 266 insulators with bismuth, pooled over methods from PBE and r²SCAN to hybrids and G₀W₀, it took 0.45 eV off the gap in the median, and up to 1.7. Here k is in the reciprocal axes of the conventional cell."]}, "run_times": {"this_calculation": ["VASP, optB86b-vdW single point, 2 runs (3 atoms): 24 s (6×6×6 k-mesh) and 28 s (4×4×4 k-mesh, spin-polarised, light settings) on 16 vCPUs (Intel Xeon).", "The learned potential PET-OMat, finite-difference Hessian to precondition DFT's relaxation (3 atoms): 9 s on 4 vCPUs (Intel Xeon).", "VASP, optB86b-vdW relaxation (3 atoms, 5×5×5 k-mesh, 3 steps): 51 s on 16 vCPUs (AMD EPYC).", "VASP, optB86b-vdW single point with band energies (3 atoms, 6×6×6 k-mesh, bands at 79 k-points): 51 s on 16 vCPUs (Intel Xeon).", "Together these used 42 vCPU-minutes."]}}